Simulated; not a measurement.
{"formula": "TiICl2", "space_group": "P-1", "property": "electric field gradients and quadrupole couplings", "method": {"name": "r²SCAN+U+rVV10 (U = 1.4 eV on Ti)", "program": "dft", "known_error": "In our tests on 74 crystals, none a known magnet or with a U, 83 quadrupole couplings lay typically 10% from the measured ones, but small ones can be far off, and in four salts with nearly degenerate d orbitals Fe's Mössbauer splittings were mostly 1.6 to 3 times too large."}, "notes": ["The gradients are for atoms at rest. Vzz is the tensor's principal value of largest size. A coupling is the size of eQVzz/h, for the isotope's tabulated quadrupole moment Q (Stone, IAEA, INDC(NDS)-0833, 2021). A site's number counts its element's sites in the structure's order.", "Spin–orbit coupling is left out, which can move the gradients at and beside I. In our tests it moved some heavy elements' by next to nothing, and Bi's in Bi₂Se₃ by over half.", "The gradients are those of the magnetic state, whose order, uneven filling of the orbitals or slight distortion can give a site a gradient or an asymmetry that the structure's symmetry forbids. Where it makes a site's atoms differ, the largest is given. An NQR line leaves out the hyperfine field of that order, which would split it.", "The remaining notes are on the crystal's structure and ground state.", "In our tests on five chlorides and bromides, the gap in r²SCAN with a U was up to 1.5 eV too narrow.", "r²SCAN+U+rVV10 can choose the wrong magnetic order, or give one to a crystal that really has none.", "A U can give moments to a compound with one d electron that really has none, as it does the metal SrVO₃, and VO₂, whose ions really pair."], "caution": "The crystal's structure or ground state is in some doubt; see the notes after the results.", "values": {"sites": {"Ti": {"Vzz_1e21_V_per_m2": 5.44, "asymmetry": 0.05, "isotope": "49Ti", "quadrupole_coupling_size_MHz": 32.5, "highest_NQR_line_MHz": 6.96}, "I": {"Vzz_1e21_V_per_m2": -21.7, "asymmetry": 0.47, "isotope": "127I", "quadrupole_coupling_size_MHz": 361, "highest_NQR_line_MHz": 104}, "Cl1": {"Vzz_1e21_V_per_m2": -7.68, "asymmetry": 0.41, "Vzz_axis": "at 89° to its shortest bond (to Ti)", "isotope": "35Cl", "quadrupole_coupling_size_MHz": 15.2, "highest_NQR_line_MHz": 7.79}, "Cl2": {"Vzz_1e21_V_per_m2": -7.57, "asymmetry": 0.42, "Vzz_axis": "at 89° to its shortest bond (to Ti)", "isotope": "35Cl", "quadrupole_coupling_size_MHz": 15.0, "highest_NQR_line_MHz": 7.7}}}, "structure": {"cell": {"a": 6.17, "b": 6.722, "c": 7.315, "alpha": 63.55, "beta": 66.81, "gamma": 62.92}, "sites": [["Ti", "2i", 0.1685, 0.1631, 0.5002], ["I", "2i", 0.2449, 0.5941, 0.2459], ["Cl", "2i", 0.0613, 0.7921, 0.7205], ["Cl", "2i", 0.4362, 0.0526, 0.7167]], "relaxed_in": "r²SCAN+U+rVV10 (U = 1.4 eV on Ti)", "starting_structure": "a calculated one, made by putting other elements into a structure from the Materials Project or the Crystallography Open Database and relaxing it with the learned potential PET-OMat"}, "ground_state": {"method": "r²SCAN+U+rVV10", "program": "dft", "energy_above_hull_meV_per_atom": 9, "magnetic_order": "ferromagnetic", "kind_of_order_is_decided_in_this_method": false}, "notes_on_the_results": {"notes": ["By Löwdin's projections, Cl1's p orbital along the axis of Vzz holds 1.90 electrons, and the two across it 1.77 each on average; Cl2's p orbital along the axis of Vzz holds 1.90 electrons, and the two across it 1.78 each on average. These counts move charge from anions to cations, so they compare only between sites with like neighbours, and to about 0.03 electron. In our tests an imbalance of under 0.2 electron followed the gradient poorly.", "The remaining notes are on the crystal's structure and ground state.", "The magnetic order is undecided, since the lowest states are too close to rank with confidence.", "The gap depends on the order: in r²SCAN+U+rVV10 and on the same k-points, another state, with opposed spins and no net moment, has a gap that is 0.07 eV wider.", "The electrons with a U may settle in several states, and this is the lowest that a search found in this cell."]}, "run_times": {"this_property": ["r²SCAN+U+rVV10 single point with electric field gradients (8 atoms, 256 k-points, spin-polarised): 35 s on 16 vCPUs (AMD EPYC).", "r²SCAN+U+rVV10 single point (8 atoms, 256 k-points, spin-polarised): 2.3 min on 16 vCPUs (Intel Xeon).", "Together these used 47 vCPU-minutes."]}}